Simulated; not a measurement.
{"formula": "Ti10NiSb5", "space_group": "I422", "property": "Mössbauer parameters", "of": {"nucleus": "121Sb"}, "method": {"name": "r²SCAN", "program": "dft", "known_error": "In our tests its isomer shifts missed 16 measured ones by 0.5 mm/s on average, and its quadrupole couplings missed 83 measured ones of various elements, three of them Sb's, by 10% in the median."}, "notes": ["The parameters are for atoms at rest. Velocities are for the γ ray of 37.13 keV. The coupling is eQVzz, for the ground level's tabulated quadrupole moment Q of −543 mb (Stone, IAEA, INDC(NDS)-0833, 2021). A site's number counts its element's sites in the structure's order.", "The isomer shift is against InSb, from the density at the nucleus by a straight line that is fitted to the measured shifts of 16 sites. In our tests that line put InSb itself at +0.47 mm/s, and not at zero. How well it ranks similar crystals hasn't been tested.", "Spin–orbit coupling is left out, which can move the gradients at and beside Sb. In our tests it moved some heavy elements' by next to nothing, and Bi's in Bi₂Se₃ by over half."], "structure": {"cell": {"a": 10.461, "c": 5.193}, "sites": [["Ti", "4c", 0, 0.5, 0], ["Ti", "16k", 0.0755, 0.2193, 0.2415], ["Ni", "2a", 0, 0, 0], ["Sb", "2b", 0, 0, 0.5], ["Sb", "8j", 0.1635, 0.6635, 0.25]], "relaxed_in": "r²SCAN", "starting_structure": "a calculated one, made by putting other elements into a structure from the Materials Project or the Crystallography Open Database and relaxing it with the learned potential PET-OMat"}, "values": {"sites": {"Sb1": {"isomer_shift_mm_per_s": 2.63, "quadrupole_coupling_mm_per_s": -2.79, "Vzz_1e21_V_per_m2": 6.37, "asymmetry": 0, "Vzz_axis": "along c (towards a neighbouring Ni)"}, "Sb2": {"isomer_shift_mm_per_s": 2.3, "quadrupole_coupling_mm_per_s": -5.41, "Vzz_1e21_V_per_m2": 12.3, "asymmetry": 0.71, "Vzz_axis": "at 62° to its shortest bond (to Ti)"}}, "mean_isomer_shift_mm_per_s": 2.37}, "ground_state": {"method": "r²SCAN", "program": "dft", "energy_above_hull_meV_per_atom": 0, "magnetic_order": "none"}, "notes_on_the_results": {"notes": ["By Löwdin's projections, Sb1's valence shell holds 1.50 s and 3.89 p electrons, of which the p orbital along the axis of Vzz holds 1.27 electrons, and the two across it 1.31 each on average; Sb2's valence shell holds 1.51 s and 3.89 p electrons, of which the p orbital along the axis of Vzz holds 1.26 electrons, and the two across it 1.31 each on average. These counts move charge from anions to cations, so they compare only between sites with like neighbours, and to about 0.03 electron. In our tests an imbalance of under 0.2 electron followed the gradient poorly. In a few test crystals an s electron was worth about −19 mm/s of shift, and a p electron +1."]}, "run_times": {"this_property": ["r²SCAN single point with electric field gradients (16 atoms, 648 k-points): 41 s on 16 vCPUs (Intel Xeon).", "r²SCAN single point with electric field gradients (16 atoms, 320 k-points): 59 s on 4 vCPUs (AMD EPYC).", "r²SCAN single point (16 atoms, 320 k-points): 89 s on 4 vCPUs (AMD EPYC).", "Together these used 21 vCPU-minutes."]}}